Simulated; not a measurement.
{"formula": "MgPd15In4", "space_group": "P4/mmm", "property": "optical response and colour of a metal", "method": {"name": "r²SCAN", "program": "dft", "known_error": "In our tests on 21 metals, its reflectance near 633 nm missed the measured one by 4 percentage points in the median, but by 19 to 28 in copper, TiN and AuAl₂, and in an earlier test by 38 in VN."}, "notes": ["The spectrum is that of independent particles, without local fields or spin–orbit coupling. The free electrons' damping isn't calculated, but taken as 0.1 eV. The transitions between bands are smeared by 0.1 eV, and their lifetimes, which would smooth peaks and dips, are left out.", "A reflectance is a flat surface's at normal incidence, and the colour is that of its mirror reflection in daylight. They and ε are means over polarisations. The film is free-standing and has that mean ε, and the sunlight is AM1.5G. The sphere is far smaller than the wavelength, and a value for a range is a mean over photon energy.", "The lowest plasmon is taken as the first energy at which ε₁ rises through zero with an ε₂ under 2, or under 5 if that zero is sharp."], "structure": {"cell": {"a": 3.982, "c": 19.968}, "sites": [["Mg", "1a", 0, 0, 0], ["Pd", "1c", 0.5, 0.5, 0], ["Pd", "2e", 0, 0.5, 0.5], ["Pd", "2h", 0.5, 0.5, 0.1973], ["Pd", "2h", 0.5, 0.5, 0.399], ["Pd", "4i", 0, 0.5, 0.0971], ["Pd", "4i", 0, 0.5, 0.2981], ["In", "2g", 0, 0, 0.1974], ["In", "2g", 0, 0, 0.3991]], "relaxed_in": "r²SCAN", "starting_structure": "a calculated one from the Alexandria database"}, "values": {"unscreened_plasma_energy_of_free_electrons_eV": 4.64, "least_unscreened_plasma_energy_over_polarisations_eV": 4.07, "polarisation_of_plasmon_and_onset": "across c", "lowest_plasmon_eV": null, "interband_onset_eV": null, "reflectance_percent": {"450 nm": 60, "550 nm": 67, "633 nm": 64, "650 nm": 64}, "permittivity_at_633_nm": {"ε1": -8.0, "ε2": 28}, "interband_ε2": {"0.5 eV": 64, "0.75 eV": 38, "1 eV": 25, "1.25 eV": 20, "1.5 eV": 26, "2 eV": 26, "3 eV": 9.7, "5 eV": 5.0}, "plasmonic_quality_−ε1/ε2_at_633_nm": 0.29, "colour_CIELAB": {"L*": 85, "a*": -3, "b*": 5, "C*": 6}, "sunlight_absorbed_by_an_opaque_piece_percent": 35, "daylight_through_a_10_nm_film_percent": 20, "width_of_hyperbolic_range_eV": 0.0, "absorption_of_a_small_sphere_in_water_um2_per_um3": {"400 to 700 nm": 17, "700 to 1350 nm": 5.2}, "mean_interband_ε2_from_800_to_2500_nm": 31}, "ground_state": {"method": "r²SCAN", "program": "dft", "energy_above_hull_meV_per_atom": 28, "magnetic_order": "none"}, "notes_on_the_results": {"notes": ["The free electrons' plasma energy is 4.64 eV (4.9 across c and 4.1 along c). The plasmon is given for light polarised across c, where the crystal conducts best. That polarisation's ε₁ first rises through zero at 1.36 eV, but with an ε₂ of 21 that is too damped to count as a plasmon. That polarisation has no plasmon up to 24 eV.", "Up to 8 eV, the mean ε₂ of the transitions between bands has local peaks of 31 at 1.7 eV and 7.7 at 4.4 eV. For light polarised across c, the ε₂ of the transitions between bands is already over 1 at 0.3 eV, the lowest energy that is looked at, so no onset is given.", "Between 0.5 and 5 eV, a small sphere of it in water absorbs with its most prominent peak at 3.88 eV, where its cross-section for each volume is 66 μm² per μm³ and ε is −2.3 + 5.9i. By 5 eV that cross-section has risen further, to 96. The sphere's plasmon needs ε₁ near −3.5 and a small ε₂."]}, "run_times": {"this_property": ["r²SCAN single point with independent-particle optics (20 atoms, 256 k-points, 128-point k-mesh for the optics, 339 bands, k·p interpolation between the k-points): 1.8 min on 16 vCPUs (Intel Xeon)."]}}